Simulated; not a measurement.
{"formula": "EuGa2Se4", "space_group": "Fddd", "property": "formation and cohesive energy", "units": {"formation energy": "eV per atom", "cohesive energy": "eV per atom"}, "notes": ["The measured volume is a single paper's, mostly at room temperature, and other papers' can differ from it by 1 or 2%.", "These energies are for 0 K, without zero-point motion, and without spin–orbit coupling unless their method names it.", "The starting structure is a measured one from the Crystallography Open Database, with 56 atoms in the primitive cell.", "Each ground state has the lowest of a few collinear magnetic orders, which needn't be the real crystal's.", "A method without structure_from relaxed the crystal itself. Its time sums all of its runs on this crystal, with any search of magnetic orders. A method with structure_from starts from that ground state, whose runs its time leaves out, and so does one with relaxed_again_from, which then relaxes the crystal by its own method. Runs on elements and free atoms, which many crystals share, are mostly left out too. Machines differ, so like runs' times can differ severalfold. K-points are counted before symmetry."], "notes_on_several_methods": [{"methods": ["LDA", "PBE in VASP 6.6.1", "PBEsol", "optB86b-vdW", "optB88-vdW", "PBE+D3", "rev-vdW-DF2", "rVV10", "vdW-DF-cx", "vdW-DF2", "vdW-DF3-opt2"], "note": "The ground state's runs didn't search the filling of the open d or f shell, so a state of lower energy, perhaps with a gap, may have been missed."}], "calculated": {"the local density approximation": [{"method": "LDA", "program": "our DFT code", "notes": ["Its PAW files were made for PBE, and in tests two programs' LDA formation energies typically differed by 0.01 eV per atom, and by 0.02 in oxides."], "values": {"formation energy": -1.025}, "volume_above_measured_percent": -7.4, "magnetic_order": "ferrimagnetic, undecided", "vCPU_hours": 28, "longest_run": "Our DFT code, LDA single point with band energies (56 atoms, 4×4×4 k-mesh, bands at 50 k-points, spin-polarised): 7.2 min on 16 vCPUs (AMD EPYC)"}], "GGAs": [{"method": "BLYP", "program": "our DFT code", "values": {"formation energy": -1.046}, "volume_above_measured_percent": 11.7, "magnetic_order": "antiferromagnetic, undecided", "vCPU_hours": 18, "longest_run": "Our DFT code, BLYP single point with band energies (56 atoms, 3×3×3 k-mesh, bands at 39 k-points, spin-polarised): 9.1 min on 16 vCPUs (Intel Xeon)"}, {"method": "PBE", "program": "VASP 6.6.1", "values": {"formation energy": -1.028}, "volume_above_measured_percent": 3.1, "magnetic_order": "ferrimagnetic, undecided"}, {"method": "PBE", "program": "our DFT code", "values": {"formation energy": -1.035}, "volume_above_measured_percent": 3.3, "magnetic_order": "ferrimagnetic, undecided", "vCPU_hours": 29, "longest_run": "Our DFT code, PBE single point (112 atoms, 18 k-points, spin-polarised, light settings): 6.1 min on 16 vCPUs (Intel Xeon)"}, {"method": "PBEsol", "program": "our DFT code", "values": {"formation energy": -1.026}, "volume_above_measured_percent": -3.7, "magnetic_order": "ferrimagnetic, undecided", "vCPU_hours": 25, "longest_run": "Our DFT code, PBEsol single point (112 atoms, 18 k-points, spin-polarised, light settings): 3.8 min on 16 vCPUs (Intel Xeon)"}, {"method": "PBEsol", "program": "VASP 6.6.1", "values": {"formation energy": -1.017}, "volume_above_measured_percent": -3.7, "magnetic_order": "ferrimagnetic, undecided"}, {"method": "revPBE", "program": "our DFT code", "values": {"formation energy": -1.0}, "volume_above_measured_percent": 7.8, "magnetic_order": "ferrimagnetic, undecided", "vCPU_hours": 13, "longest_run": "Our DFT code, revPBE single point with band energies (56 atoms, 3×3×3 k-mesh, bands at 29 k-points, spin-polarised): 3.7 min on 16 vCPUs (Intel Xeon)"}, {"method": "RPBE", "program": "our DFT code", "values": {"formation energy": -0.992}, "volume_above_measured_percent": 9.5, "magnetic_order": "ferrimagnetic, undecided", "vCPU_hours": 13, "longest_run": "Our DFT code, RPBE single point (112 atoms, 4 k-points, spin-polarised, light settings): 3.5 min on 16 vCPUs (Intel Xeon)"}], "GGAs with dispersion forces": [{"method": "optB86b-vdW", "program": "VASP 6.6.1", "values": {"formation energy": -1.031}, "volume_above_measured_percent": -1.2, "magnetic_order": "ferrimagnetic, undecided"}, {"method": "optB88-vdW", "program": "VASP 6.6.1", "values": {"formation energy": -1.048}, "volume_above_measured_percent": 1.3, "magnetic_order": "ferrimagnetic, undecided"}, {"method": "PBE+D3", "program": "our DFT code", "values": {"formation energy": -1.036}, "volume_above_measured_percent": -2.4, "magnetic_order": "ferrimagnetic, undecided", "vCPU_hours": 29, "longest_run": "Our DFT code, PBE+D3 single point with band energies (56 atoms, 4×4×4 k-mesh, bands at 12 k-points, spin-polarised): 6.5 min on 16 vCPUs (Intel Xeon)"}, {"method": "rev-vdW-DF2", "program": "VASP 6.6.1", "values": {"formation energy": -1.026}, "volume_above_measured_percent": -0.7, "magnetic_order": "antiferromagnetic, undecided"}, {"method": "revPBE+D3", "program": "our DFT code", "values": {"formation energy": -1.035}, "volume_above_measured_percent": -3.8, "magnetic_order": "ferrimagnetic, undecided", "vCPU_hours": 27, "longest_run": "Our DFT code, revPBE+D3 single point with band energies (56 atoms, 3×3×3 k-mesh, bands at 48 k-points, spin-polarised): 8.2 min on 16 vCPUs (Intel Xeon)"}, {"method": "rVV10", "program": "VASP 6.6.1", "values": {"formation energy": -0.994}, "volume_above_measured_percent": 2.9, "magnetic_order": "antiferromagnetic, undecided"}, {"method": "vdW-DF-cx", "program": "VASP 6.6.1", "values": {"formation energy": -1.024}, "volume_above_measured_percent": -2.9, "magnetic_order": "ferrimagnetic, undecided"}, {"method": "vdW-DF2", "program": "VASP 6.6.1", "values": {"formation energy": -1.02}, "volume_above_measured_percent": 11.7, "magnetic_order": "ferrimagnetic, undecided"}, {"method": "vdW-DF3-opt2", "program": "VASP 6.6.1", "values": {"formation energy": -1.021}, "volume_above_measured_percent": -1.4, "magnetic_order": "ferrimagnetic, undecided"}], "meta-GGAs": [{"method": "r²SCAN", "program": "our DFT code", "values": {"formation energy": -1.211, "cohesive energy": 3.78}, "volume_above_measured_percent": 1.3, "magnetic_order": "ferrimagnetic, undecided", "vCPU_hours": 20, "longest_run": "Our DFT code, r²SCAN single point with band energies (56 atoms, 3×3×3 k-mesh, bands at 48 k-points, spin-polarised): 6.8 min on 16 vCPUs (Intel Xeon)"}, {"method": "r²SCAN", "program": "VASP 6.6.1", "values": {"formation energy": -1.204, "cohesive energy": 3.78}, "volume_above_measured_percent": 0.9, "magnetic_order": "ferrimagnetic, undecided"}, {"method": "r²SCAN+D3", "program": "our DFT code", "values": {"formation energy": -1.216}, "volume_above_measured_percent": -1.1, "magnetic_order": "ferrimagnetic, undecided", "vCPU_hours": 17, "longest_run": "Our DFT code, r²SCAN+D3 single point with band energies (56 atoms, 3×3×3 k-mesh, bands at 33 k-points, spin-polarised): 6.3 min on 16 vCPUs (Intel Xeon)"}, {"method": "r²SCAN+D4", "program": "our DFT code", "values": {"formation energy": -1.21}, "volume_above_measured_percent": -0.6, "magnetic_order": "ferrimagnetic, undecided", "vCPU_hours": 22, "longest_run": "Our DFT code, r²SCAN+D4 single point with band energies (56 atoms, 3×3×3 k-mesh, bands at 48 k-points, spin-polarised): 6.7 min on 16 vCPUs (Intel Xeon)"}, {"method": "r²SCAN+rVV10", "program": "our DFT code", "values": {"formation energy": -1.207, "cohesive energy": 3.96}, "volume_above_measured_percent": -1.2, "magnetic_order": "ferrimagnetic, undecided", "vCPU_hours": 20, "longest_run": "Our DFT code, r²SCAN+rVV10 single point (56 atoms, 3×3×3 k-mesh, spin-polarised): 4.4 min on 16 vCPUs (Intel Xeon)"}], "hybrid functionals": [{"method": "B3LYP", "program": "our DFT code", "values": {"formation energy": -1.213}, "volume_above_measured_percent": 9.3, "magnetic_order": "ferrimagnetic, undecided", "vCPU_hours": 59, "longest_run": "Our DFT code, B3LYP single point (56 atoms, 3 k-points, spin-polarised): 20 min on 32 vCPUs (Intel Xeon)", "notes_on_the_results": {"notes": ["Its formation energy is from distorted bcc Eu (space group Cmme, antiferromagnetic in the lowest state that our search found in B3LYP), α-Ga (space group Cmce) and trigonal Se (space group P3_121)."]}}, {"method": "HSE06", "program": "our DFT code", "values": {"formation energy": -1.201}, "volume_above_measured_percent": 3.0, "magnetic_order": "ferrimagnetic, undecided", "vCPU_hours": 94, "longest_run": "Our DFT code, HSE06 relaxation (56 atoms, 3 k-points, spin-polarised, 4 steps): 51 min on 32 vCPUs (Intel Xeon)", "notes_on_the_results": {"notes": ["Its formation energy is from distorted bcc Eu (space group Cmme, antiferromagnetic in the lowest state that our search found in HSE06), α-Ga (space group Cmce) and trigonal Se (space group P3_121)."]}}, {"method": "HSE06+D3", "program": "our DFT code", "values": {"formation energy": -1.227}, "volume_above_measured_percent": -3.8, "magnetic_order": "ferrimagnetic, undecided", "vCPU_hours": 125, "longest_run": "Our DFT code, HSE06+D3 relaxation (56 atoms, 3 k-points, spin-polarised, 5 steps): 71 min on 32 vCPUs (Intel Xeon)", "notes_on_the_results": {"notes": ["Its formation energy is from distorted bcc Eu (space group Cmme, antiferromagnetic in the lowest state that our search found in HSE06+D3), α-Ga (space group Cmce) and trigonal Se (space group P3_121)."]}}, {"method": "HSEsol", "program": "our DFT code", "values": {"formation energy": -1.212}, "volume_above_measured_percent": -1.6, "magnetic_order": "ferrimagnetic, undecided", "vCPU_hours": 164, "longest_run": "Our DFT code, HSEsol relaxation (56 atoms, 3 k-points, spin-polarised, 5 steps): 88 min on 32 vCPUs (Intel Xeon)", "notes_on_the_results": {"notes": ["Its formation energy is from distorted bcc Eu (space group Cmme, antiferromagnetic in the lowest state that our search found in HSEsol), α-Ga (space group Cmce) and trigonal Se (space group P3_121)."]}}, {"method": "PBE0", "program": "our DFT code", "values": {"formation energy": -1.215}, "volume_above_measured_percent": 2.8, "magnetic_order": "ferrimagnetic, undecided", "vCPU_hours": 57, "longest_run": "Our DFT code, PBE0 single point (56 atoms, 3 k-points, spin-polarised): 23 min on 32 vCPUs (Intel Xeon)", "notes_on_the_results": {"notes": ["Its formation energy is from distorted bcc Eu (space group Cmme, antiferromagnetic in the lowest state that our search found in PBE0), α-Ga (space group Cmce) and trigonal Se (space group P3_121)."]}}, {"method": "r²SCAN0", "program": "our DFT code", "values": {"formation energy": -1.32}, "volume_above_measured_percent": 1.7, "magnetic_order": "ferrimagnetic, undecided", "vCPU_hours": 61, "longest_run": "Our DFT code, r²SCAN0 single point (56 atoms, 3 k-points, spin-polarised): 26 min on 32 vCPUs (Intel Xeon)", "notes_on_the_results": {"notes": ["Its formation energy is from distorted bcc Eu (space group Cmme, antiferromagnetic in the lowest state that our search found in r²SCAN0), α-Ga (space group Cmce) and trigonal Se (space group P3_121)."]}}, {"method": "r²SCANh", "program": "our DFT code", "values": {"formation energy": -1.26}, "volume_above_measured_percent": 1.6, "magnetic_order": "ferrimagnetic, undecided", "vCPU_hours": 50, "longest_run": "Our DFT code, r²SCANh single point (56 atoms, 3 k-points, spin-polarised): 24 min on 32 vCPUs (AMD EPYC)", "notes_on_the_results": {"notes": ["Its formation energy is from distorted bcc Eu (space group Cmme, antiferromagnetic in the lowest state that our search found in r²SCANh), α-Ga (space group Cmce) and trigonal Se (space group P3_121)."]}}]}, "without_a_value": [{"methods": ["SCAN in VASP"], "why": "Our set-up doesn't run it."}, {"methods": ["AM05 in VASP", "BEEF-vdW in VASP", "LAK in VASP", "r²SCAN in ABINIT"], "why": "It gave no result. It was stopped before it finished."}, {"methods": ["revTPSS in VASP"], "why": "Our set-up doesn't run it."}, {"methods": ["MS2 in VASP"], "why": "Our set-up doesn't run it."}, {"methods": ["r²SCAN-L in VASP"], "why": "Our set-up doesn't run it."}, {"methods": ["OFR2 in VASP"], "why": "Our set-up doesn't run it."}]}